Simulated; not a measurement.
{"formula": "Hf2Cr2C3", "space_group": "C2/m", "property": "magnetic ground state among collinear orders", "method": {"name": "r²SCAN", "program": "dft", "known_error": "On metals of V to Ni other than oxides and halides in our tests, it told rightly whether a magnet has a net moment or is an antiferromagnet in 82 of 96, made strong magnets' net moments 14% too large on average, and gave moments to 13 of 22 that have no magnetic order. Its competing phases and elements may have used one too. Put on one zero, their energies agreed within 0.13 meV per atom in nine of ten, but about one magnetic run in fifty ended in another state."}, "notes": ["The moments are spins alone, and a site's is that within a sphere whose radius is about 0.4 of its atom's shortest bond.", "A label such as C2 counts that element's sites, in the structure's order.", "The values with spin–orbit coupling rest on a further run, with no atom moved and the spins started along c. All the others leave it out.", "r²SCAN puts the magnetic metals Cr, Fe and Co too low in energy beside many of their compounds, so one that has been made can seem unstable, most of all where that element is among its competing phases.", "r²SCAN can give a metal moments that are too large, or that the real one lacks, and can choose the wrong order."], "caution": "Some of these results are doubtful; see the notes after them.", "structure": {"cell": {"a": 10.68, "b": 3.148, "c": 5.21, "beta": 109.52}, "sites": [["Hf", "4i", 0.3898, 0, 0.1638], ["Cr", "4i", 0.1552, 0, 0.3366], ["C", "2a", 0, 0, 0], ["C", "4i", 0.2454, 0, 0.7357]], "relaxed_in": "r²SCAN", "starting_structure": "a calculated one, made by putting other elements into a structure from the Materials Project or the Crystallography Open Database and relaxing it with the learned potential PET-OMat"}, "values": {"magnetic_order": "antiferromagnetic", "kind_of_order_is_decided_in_this_method": true, "net_moment_μB_per_formula_unit": 0.0, "site_moments_μB": {"Cr": [1.23, -1.23], "C2": [0.11, -0.11]}, "with_spin_orbit": {"sizes_of_spin_moments_μB": {"Cr": 1.24}}, "without_it_on_the_same_k_points": {"sizes_of_spin_moments_μB": {"Cr": 1.24}}, "list_of_orders": [{"order": "the ground state's order (spins opposed in none of the Cr–Cr pairs at 2.66 Å, all at 3.91 Å and none at 4.22 Å)", "energy_meV_per_magnetic_atom": -24}, {"order": "spins opposed in half of the Cr–Cr pairs at 2.66 Å, all at 3.91 Å and all at 4.22 Å (1.0 μB on Cr)", "energy_meV_per_magnetic_atom": -10.7}, {"order": "spins opposed in all of the Cr–Cr pairs at 2.66 Å, all at 3.91 Å and none at 4.22 Å", "energy_meV_per_magnetic_atom": -10.2}, {"order": "spins opposed in all of the Cr–Cr pairs at 2.66 Å, all at 3.91 Å and all at 4.22 Å", "energy_meV_per_magnetic_atom": -9.0}, {"order": "parallel spins (0.9 μB on Cr)", "energy_meV_per_magnetic_atom": 0}]}, "ground_state": {"method": "r²SCAN", "program": "dft", "energy_above_hull_meV_per_atom": 56}, "notes_on_the_results": {"notes": ["By their coarse meshes of k-points, the list's energies can be several meV off.", "Spins are parallel out to 3.15 Å, and opposed in all of the Cr–Cr pairs at 3.94 Å and in none at 4.20 Å. The spins form (001) layers 1.6 to 3.3 Å apart, two up and two down.", "This is the lowest state found from 19 collinear starts. The list's distances and energies, per Cr, are from rougher runs with fewer k-points, on the structure relaxed from parallel spins. With the two compared states relaxed and with the full k-points, this state lies 30 meV per Cr below parallel spins. The list leaves out further states, from −7.0 up."]}}